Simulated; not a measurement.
{"film": "amorphous In–Ga–Zn oxide (In:Ga:Zn = 2:3:1)", "defect": "one H in an oxygen vacancy", "method": "Plane-wave PAW DFT in VASP 6.6.1, with the potentials In_d, Ga_d_GW, Zn, O and H, at 450 eV, in a periodic amorphous cell of about 72 metal atoms, made self-consistent at the one k-point (¼, ¼, ¼). Each run begins with a rough one in PBEsol, which in a charged cell gives a BRMIX warning, as it starts from neutral atoms. Every run is a single point at a structure that r²SCAN relaxed in our DFT code, in a cell that a learned potential had quenched. A defect's structure is a minimum from a search about one site. It needn't be the lowest there, nor its charge the stable one. The cell has one defect for about 100 O, and a uniform background cancels any charge. Its O are matched to the perfect film's by the least movement, which also names any vacant site, and a distance from the defect is from the nearest of that site and its H. r²SCAN and LAK are meta-GGAs, and HSE06 is a screened hybrid. A quadrupole coupling, as NMR sees it, is C_Q = eQV_zz/h, where V_zz is the largest principal value in size of the electric field gradient at the nucleus, with the atoms at rest and no spin. η is that tensor's asymmetry, from 0 to 1, and near 1 the sign of C_Q means little. Q is 2.85783 for ²H, −25.58 for ¹⁷O, 772 for ¹¹⁵In, 107 for ⁷¹Ga and 122 for ⁶⁷Zn, in mb (Pyykkö, Mol. Phys. 116, 1328, 2018), the last good to 8%. The cores are frozen, so their polarisation is left out. The atoms described are any H, any hydroxyl's O, the nearest metal to any H on metal and, where electrons are trapped, the nearby metal or pair of metals whose spheres gain most s electrons in r²SCAN. Beside an H, those must also match the metals that hold the electrons in our DFT code. If that leaves no O or no metal, the most changed one is added, which is that within 4 Å whose 1s level the defect moves most, up or down. In, Ga and Zn count as bonded to O within 2.65, 2.35 and 2.5 Å, and to H within 2.45, 2.2 and 2.25, and H to O within 1.3.", "film's_making": "The film is modelled by 8 cubic, periodic and stoichiometric cells of 174 atoms, with no surface and no hydrogen of their own. A learned potential cooled each from a melt, at 10 K/ps from 1,900 to 700 K, at no pressure. r²SCAN relaxed the cells to zero pressure, though a cube keeps a shear stress of about 1 GPa, and aged them: it put a vacancy (neutral, and +2) or a proton at each O, or a hydride beside each metal atom, relaxed, undid that and relaxed again, and kept any form that was over 0.04 eV lower with no O–O or metal–metal bond. A wider search can still find lower ones. A sputtered or ALD film isn't made so, and its structure may differ.", "known_errors": "Against PySCF's r²SCAN with all electrons in 11 small molecules, the gradients at In, Ga and Zn were on average 10 to 12% too small with the usual potentials, and 2 to 4% with semicore ones, which free the next s and p shells. With either they were about 4% too small at O, and 3% too large at H. In four cells of amorphous InGaZnO₄, semicore potentials raised In's by 10%, Ga's by 9% and Zn's by 4%. No value here is corrected for that. In five defects' cells with the usual potentials, a cutoff of 600 eV or four k-points moved an element's in r²SCAN by under 1% on average. No larger cell was tried, and no second code has repeated a film.", "lab_check": "Against seven measured couplings of Zn, Ga and O in crystalline oxides and hydroxides, r²SCAN's median miss was 20%, which misses our bar of 15%, LAK's 20% and HSE06's 18%. r²SCAN's were 20 to 26% too small at three Ga, 43% at the one Zn, and up to 17% too large at three O. With semicore potentials, which we tried afterwards, its median miss was 18%. We found none at In or H, or in a film.", "series": "Quadrupole couplings: single H atoms in oxygen vacancies in amorphous In–Ga–Zn oxide (In:Ga:Zn = 2:3:1)", "cell": {"name": "cell 5, site 133", "atoms_with_no_defect": "In24 Ga36 Zn12 O102", "side_Å": 12.95, "film's_density_g/cm³": 5.81}, "charge": "+1", "hydrogen_is": "H on metal", "metals_about_the_vacant_site_in_the_perfect_film": "In2GaZn", "atoms_within_4_Å_of_the_defect_or_described_below,_by_their_numbers_in_this_cell,_xyz_in_Å": "the vacant site: -0.27 0.10 0.48; H 173: 0.00 0.00 0.00; Ga 47: 1.48 -0.07 -0.62; In 16: 0.48 -1.49 1.85; Zn 68: -0.42 1.83 2.04; O 143: 0.66 0.43 2.81; O 91: -2.16 -1.30 1.49; O 95: 2.35 -0.60 0.98; O 138: -2.37 -0.31 -1.40; O 105: -2.22 2.09 0.99; In 10: -3.12 0.24 0.48; O 81: -0.11 -2.84 0.35; O 127: 1.88 1.28 -1.77; O 137: 1.93 -1.56 -1.65; O 149: 0.10 3.17 0.79; O 74: -1.01 2.60 -1.79; Ga 26: 2.58 0.78 2.31; Ga 39: 0.81 2.65 -2.28; Ga 46: -1.49 3.46 -0.16; O 82: 2.73 2.18 1.17; In 5: 0.77 -3.30 -1.56; In 15: -2.41 1.32 -2.72; Ga 30: -2.56 -1.99 -2.15; In 2: -2.06 -3.40 0.65", "nuclei": [{"nucleus": "²H of atom 173", "is": "an H on metal", "neighbours_(and_how_many_O_each_metal_has)": "Ga at 1.61 Å (3 O), In at 2.42 Å (5 O); nearest O at 2.61 and 2.77 Å", "C_Q_MHz": {"r²SCAN": 0.062, "LAK": 0.065, "HSE06": 0.063}, "η": {"r²SCAN": 0.17, "LAK": 0.17, "HSE06": 0.17}}, {"nucleus": "¹⁷O of atom 143", "is": "the most changed O within 4 Å", "neighbours_(and_how_many_O_each_metal_has)": "Zn at 1.93 Å (4 O), Ga at 2.01 Å (5 O), Ga at 2.09 Å (5 O), In at 2.16 Å (5 O)", "from_the_defect_Å": 2.53, "in_the_perfect_film": "Ga at 1.94 Å (5 O), Ga at 1.96 Å (5 O), Zn at 1.98 Å (5 O), In at 2.24 Å (6 O)", "moved_from_there_Å": 0.19, "in_the_perfect_film_in_r²SCAN": {"C_Q_MHz": -1.0, "η": 0.47}, "C_Q_MHz": {"r²SCAN": 2.07, "LAK": 1.96, "HSE06": 2.13}, "η": {"r²SCAN": 0.63, "LAK": 0.66, "HSE06": 0.69}}, {"nucleus": "⁷¹Ga of atom 47", "is": "the nearest metal to an H on metal", "neighbours": "O at 1.81, 1.87 and 1.89 Å; H at 1.61 Å; nearest metal Zn at 3.01 Å", "from_the_defect_Å": 1.61, "in_the_perfect_film": "O at 1.81, 1.88, 1.89 and 1.89 Å; nearest metal In at 2.91 Å", "moved_from_there_Å": 0.18, "in_the_perfect_film_in_r²SCAN": {"C_Q_MHz": 21.1, "η": 0.93}, "C_Q_MHz": {"r²SCAN": 21.6, "LAK": 21.5, "HSE06": 22.3}, "η": {"r²SCAN": 0.59, "LAK": 0.6, "HSE06": 0.61}}], "other_atoms_within_4_Å": {"columns": "the atom (and its neighbours), its distance from the defect in Å, C_Q in MHz in the perfect film in r²SCAN, the same here in r²SCAN, LAK and HSE06, and η here in r²SCAN", "rows": ["In 16 (5 O and 1 H, was 6 O) 2.23 263 -221 -220 -234 0.95", "Zn 68 (4 O, was 5 O) 2.34 22.1 26.2 26.6 26.6 0.84", "O 91 (In2Ga) 2.56 4.11 -3.05 -2.83 -3.24 0.66", "O 95 (InGa2Zn) 2.61 -3.23 -2.67 -2.55 -2.71 0.43", "O 138 (In2Ga) 2.77 5.36 5.34 4.93 5.56 0.71", "O 105 (In2GaZn) 2.84 4.54 3.01 2.89 3.15 0.66", "In 10 (5 O) 2.86 246 193 190 204 0.49", "O 81 (In3) 2.86 4.07 4.94 4.61 5.21 0.49", "O 127 (Ga2) 2.88 -4.80 -4.88 -4.58 -5.13 0.69", "O 137 (InGaZn) 2.99 4.84 4.22 3.86 4.44 0.23", "O 149 (InGaZn) 3.11 4.64 4.69 4.34 4.88 0.33", "O 74 (InGa2) 3.31 5.94 6.14 5.72 6.38 0.32", "Ga 26 (5 O) 3.45 -14.1 -15.9 -16.0 -16.6 0.53", "Ga 39 (4 O) 3.59 -15.2 -15.5 -15.4 -16.2 0.13", "Ga 46 (5 O, was 4 O) 3.64 -13.4 10.3 10.5 10.5 0.96", "O 82 (InGa2) 3.69 5.27 5.22 4.90 5.41 0.37", "In 5 (5 O) 3.73 -207 -229 -227 -240 0.37", "In 15 (5 O) 3.86 180 169 168 178 0.43", "Ga 30 (4 O) 3.89 11.2 10.8 10.6 11.2 0.86", "In 2 (6 O) 3.93 162 -158 -156 -167 0.28"]}, "run_times": ["r²SCAN ground state, with core levels and field gradients, in VASP, 2 runs (174 atoms): 630 to 768 s each on 16 vCPUs (Intel Xeon).", "LAK ground state, with core levels and field gradients, in VASP (174 atoms): 747 s on 16 vCPUs (Intel Xeon).", "HSE06 ground state, with core levels and field gradients, in VASP (174 atoms): 4,413 s on 16 vCPUs (AMD EPYC)."]}